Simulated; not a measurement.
{"formula": "MgBe2S3", "space_group": "Cc", "property": "Raman spectrum", "method": {"name": "harmonic modes at Γ, from force constants, Born charges and Raman tensors by perturbation theory in r²SCAN, with Placzek's formula for a powder's areas at 532 nm and 300 K, off resonance", "program": "The DFT code, with our own scripts for the modes, their symmetries and their areas", "known_error": "In our tests on 40 insulators, half of 110 measured Raman lines were met within 1.4%, and nine in ten within 7%; the line of largest area was the one that is measured strongest in 8 of 10 crystals (whose spectra we took from memory), and no efficiency was set against a measured one."}, "notes": ["Strongest means of largest area. Widths aren't calculated, and a narrow line may stand taller.", "Only a few kinds of bond are examined in naming a mode's motion, so it may also stretch others.", "Stability away from Γ wasn't calculated.", "The remaining notes are on the crystal's structure and ground state.", "The gap in r²SCAN is typically 20 to 30% too narrow, by our tests."], "values": {"lines_allowed_by_symmetry": 33, "strongest_line_cm-1": 301, "strongest_line_percent_of_area": 34, "strongest_line_efficiency_1e-9_per_cm_per_sr": 52, "total_efficiency_1e-9_per_cm_per_sr": 150, "lines": [{"frequency_cm-1": 123, "symmetry": "A″", "area_percent_of_strongest": "<1", "kinetic_energy_and_motion": "S 59%, Mg 35%"}, {"frequency_cm-1": 131, "symmetry": "A′", "area_percent_of_strongest": 2, "kinetic_energy_and_motion": "S 63%, Mg 30%"}, {"frequency_cm-1": 157, "symmetry": "A″", "area_percent_of_strongest": 1, "kinetic_energy_and_motion": "S 62%, Mg 31%"}, {"frequency_cm-1": 167, "symmetry": "A′", "area_percent_of_strongest": 8, "kinetic_energy_and_motion": "S 62%, Mg 29%"}, {"frequency_cm-1": 200, "symmetry": "A″", "area_percent_of_strongest": "<1", "kinetic_energy_and_motion": "S 72%, Mg 17%"}, {"frequency_cm-1": 202, "symmetry": "A′", "area_percent_of_strongest": 2, "kinetic_energy_and_motion": "S 63%, Mg 23%"}, {"frequency_cm-1": 229, "symmetry": "A″", "area_percent_of_strongest": 3, "kinetic_energy_and_motion": "S 60%, Mg 28%"}, {"frequency_cm-1": 237, "symmetry": "A′", "area_percent_of_strongest": 18, "kinetic_energy_and_motion": "S 70%, Mg 17%"}, {"frequency_cm-1": 260, "symmetry": "A′", "area_percent_of_strongest": 4, "kinetic_energy_and_motion": "S 73%, Mg 15%"}, {"frequency_cm-1": 266, "symmetry": "A″", "area_percent_of_strongest": 2, "kinetic_energy_and_motion": "S 73%"}, {"frequency_cm-1": 294, "symmetry": "A″", "area_percent_of_strongest": "<1", "kinetic_energy_and_motion": "S 97%"}, {"frequency_cm-1": 301, "symmetry": "A′", "area_percent_of_strongest": 100, "kinetic_energy_and_motion": "S 93%"}, {"frequency_cm-1": 321, "symmetry": "A″", "area_percent_of_strongest": "<1", "kinetic_energy_and_motion": "S 94%"}, {"frequency_cm-1": 328, "symmetry": "A′", "area_percent_of_strongest": "<1", "kinetic_energy_and_motion": "S 93%"}, {"frequency_cm-1": 331, "symmetry": "A″", "area_percent_of_strongest": "<1", "kinetic_energy_and_motion": "S 90%"}, {"frequency_cm-1": 371, "symmetry": "A′", "area_percent_of_strongest": 15, "kinetic_energy_and_motion": "S 58%, Mg 41%"}, {"frequency_cm-1": 372, "symmetry": "A″", "area_percent_of_strongest": 8, "kinetic_energy_and_motion": "S 51%, Mg 48%"}, {"frequency_cm-1": 373, "symmetry": "A′", "area_percent_of_strongest": 9, "kinetic_energy_and_motion": "Mg 54%, S 44%"}, {"frequency_cm-1": 384, "symmetry": "A″", "area_percent_of_strongest": 7, "kinetic_energy_and_motion": "S 51%, Mg 47%"}, {"frequency_cm-1": 388, "symmetry": "A″", "area_percent_of_strongest": "<1", "kinetic_energy_and_motion": "S 56%, Mg 43%"}, {"frequency_cm-1": 389, "symmetry": "A′", "area_percent_of_strongest": 6, "kinetic_energy_and_motion": "S 53%, Mg 45%"}, {"frequency_cm-1": 426, "symmetry": "A′", "area_percent_of_strongest": 14, "kinetic_energy_and_motion": "Be 80%, S 19%; stretches Be–S"}, {"frequency_cm-1": 455, "symmetry": "A″", "area_percent_of_strongest": "<1", "kinetic_energy_and_motion": "Be 83%, S 17%; stretches Be–S"}, {"frequency_cm-1": 462, "symmetry": "A″", "area_percent_of_strongest": 2, "kinetic_energy_and_motion": "Be 85%; stretches Be–S"}, {"frequency_cm-1": 464, "symmetry": "A′", "area_percent_of_strongest": 6, "kinetic_energy_and_motion": "Be 84%, S 16%; stretches Be–S"}, {"frequency_cm-1": 493, "symmetry": "A′", "area_percent_of_strongest": 18, "kinetic_energy_and_motion": "Be 80%, S 20%; stretches Be–S"}, {"frequency_cm-1": 519, "symmetry": "A″", "area_percent_of_strongest": 1, "kinetic_energy_and_motion": "Be 94%; stretches Be–S"}, {"frequency_cm-1": 522, "symmetry": "A′", "area_percent_of_strongest": 12, "kinetic_energy_and_motion": "Be 82%, S 18%; stretches Be–S"}, {"frequency_cm-1": 522, "symmetry": "A″", "area_percent_of_strongest": 11, "kinetic_energy_and_motion": "Be 80%, S 20%; stretches Be–S"}, {"frequency_cm-1": 535, "symmetry": "A″", "area_percent_of_strongest": 4, "kinetic_energy_and_motion": "Be 93%; stretches Be–S"}, {"frequency_cm-1": 538, "symmetry": "A′", "area_percent_of_strongest": 9, "kinetic_energy_and_motion": "Be 93%; stretches Be–S"}, {"frequency_cm-1": 555, "symmetry": "A″", "area_percent_of_strongest": 11, "kinetic_energy_and_motion": "Be 95%; stretches Be–S"}, {"frequency_cm-1": 560, "symmetry": "A′", "area_percent_of_strongest": 12, "kinetic_energy_and_motion": "Be 93%; stretches Be–S"}], "optical_modes_by_where_symmetry_allows_them": {"Raman and infrared": "16A′ + 17A″"}, "mean_electronic_permittivity": 4.55}, "structure": {"cell": {"a": 6.264, "b": 10.977, "c": 6.203, "beta": 108.31}, "sites": [["Mg", "4a", 0, 0.0883, 0], ["Be", "4a", 0.0028, 0.4168, 0.994], ["Be", "4a", 0.4956, 0.243, 0.9931], ["S", "4a", 0.3538, 0.3978, 0.0944], ["S", "4a", 0.3583, 0.2302, 0.627], ["S", "4a", 0.4072, 0.0803, 0.1303]], "relaxed_in": "r²SCAN", "starting_structure": "a calculated one from the Alexandria database"}, "ground_state": {"method": "r²SCAN", "program": "dft", "energy_above_hull_meV_per_atom": 66, "magnetic_order": "none"}, "notes_on_the_results": {"notes": ["In the vibration at 301 cm⁻¹, with the largest move of an atom taken as 0.1 Å, the first-order changes of length include +0.01 to +0.04 Å for Be–S (2.10 to 2.18 Å long, and changing most at 2.14) and −0.10 to −0.02 Å for Mg–S (2.40 to 2.43 Å long, and changing most at 2.43).", "For the three strongest lines, the sites with at least 15% of the kinetic energy are: S1 (48%), S3 (23%) and S2 (22%) in the A′ line at 301 cm⁻¹; S1 (29%), S3 (27%) and Mg (17%) in the A′ line at 237 cm⁻¹; Be1 (60%) and Be2 (20%) in the A′ line at 493 cm⁻¹. An element's sites are numbered in the structure's order.", "Polar modes are given at their transverse frequencies, with only the Raman area that is scattered within about 15 cm⁻¹ of those. Their longitudinal and oblique waves scatter at other frequencies, up to 621 cm⁻¹, and are left out of the lines, the total and the shares."]}, "run_times": {"this_property": ["r²SCAN DFPT Γ-point phonons, permittivity and Born charges with their ground state (12 atoms, 60 k-points, further k-points of its own for the field's response): 31 s on 16 vCPUs (Intel Xeon).", "r²SCAN DFPT Raman tensors and χ⁽²⁾ with their ground state (12 atoms, 3×3×3 k-mesh, 4×4×4 k-mesh for the density and further k-points of its own for the field's response): 58 s on 16 vCPUs (AMD EPYC).", "Together these used 24 vCPU-minutes."]}}